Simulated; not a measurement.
{"material": "amorphous Sr₀.₈Nb₀.₂O₁.₃ on 4H-SiC", "family": "amorphous insulators on GaN and silicon carbide", "design": {"channel": "4H-SiC", "host": "Sr", "guest": "Nb", "share": 0.2, "nitrogen": 0}, "what": "one periodic stack of amorphous Sr₀.₈Nb₀.₂O₁.₃ and 4H-SiC(0001), with two interfaces", "formula": "Nb8Sr32C120H24O64Si120", "method": "Quenched from the melt with the learned potential PET-MAD, and partly relaxed in r²SCAN with the channel's inner planes held. The barriers use this stack's line-up, HSE06 edges for the channel, and dielectric-dependent PBE0 edges for the vibrating glass. The channel is two mirrored halves, whose backs are capped with hydrogen and face each other across a gap.", "check_against_measurements": {"summary": "Barriers for holes were compared with 18 photoemission values from three groups, mostly of simple oxides on GaN. A change of insulator within one group's values was 0.63 eV off, against 1.03 eV for predicting no change, but among the metal oxides alone it was hardly better than predicting no change. Barriers for electrons failed the same check (1.6 eV off, no better than no change), and oxynitrides, the interface's own dipole and the other properties are unchecked.", "properties": {"barrier for holes": {"bar": "missed, with an error in a change of 0.63 eV, where 0.5 was allowed and predicting no change gives 1.03", "least_change_taken_as_resolved": "0.65 eV"}}, "failed": {"barrier for electrons": "an error in a change of 1.63 eV, against a bar of 0.50 and 1.60 for predicting no change"}}, "known_limit": "Against 12 measured cases on GaN and SiC, ten of this method's conduction edges were within about 0.8 eV, as often high as low. MgO's was about 3 eV too low, and that of an oxide of Al and Ti 1.5 eV too high. So a change in the barrier for electrons between insulators was no better than predicting none.", "caveats": ["By our own rule, a cell is partly crystallised if its cations' strongest Bragg peak is over half a perfect crystal's. Glassy ones have 0.15 to 0.4 of it, and some lie between.", "The hybrid's gaps of these glasses can miss those of real films by about 2 eV either way. Silica's is 9.9 eV against a measured 8.9 (Afanas'ev and Stesmans, 2000), and MgO's barriers on GaN are 2.3 eV for holes and 0.1 for electrons, against a measured 1.2 and 2.8 (Supardan and colleagues, 2019)."], "quench_ps": 13.8, "partly_crystallised": false, "strongest_bragg_peak_of_the_cations": 0.281, "barriers_ev": {"electrons": -0.057, "holes": 1.952}, "r2scan_gap_at_one_k_point_ev": 0.654, "largest_force_left_ev_angstrom": 0.068, "structure_from_learned_potential": {"lattice_angstrom": [[9.228, 5.328, 0.0], [-9.228, 5.328, 0.0], [0.0, 0.0, 49.24]], "sites_fractional": [["Si", 0.9904, 0.5036, 0.5583], ["Si", 0.1612, 0.8382, 0.5595], ["Si", 0.0073, 0.0105, 0.5575], ["Si", 0.1667, 0.3436, 0.5574], ["Si", 0.3317, 0.6719, 0.559], ["Si", 0.3358, 0.1702, 0.5483], ["Si", 0.4974, 0.502, 0.5576], ["Si", 0.6712, 0.8404, 0.5583], ["Si", 0.506, 0.0028, 0.5582], ["Si", 0.6633, 0.3333, 0.5572], ["Si", 0.8295, 0.6696, 0.5587], ["Si", 0.835, 0.1717, 0.5484], ["C", 0.1632, 0.6707, 0.5457], ["C", 0.3349, 0.0009, 0.5448], ["C", 0.1702, 0.1755, 0.5434], ["C", 0.333, 0.5059, 0.5443], ["C", 0.5014, 0.8359, 0.5447], ["C", 0.501, 0.3379, 0.5428], ["C", 0.6646, 0.6702, 0.5448], ["C", 0.8376, 0.005, 0.5437], ["C", 0.6667, 0.1691, 0.5431], ["C", 0.8273, 0.5025, 0.544], ["C", 0.9979, 0.8383, 0.5448], ["C", 0.0003, 0.3402, 0.5435], ["Si", 0.1657, 0.6676, 0.5067], ["Si", 0.3332, 0.9983, 0.5053], ["Si", 0.1669, 0.1681, 0.5047], ["Si", 0.3338, 0.502, 0.5061], ["Si", 0.4998, 0.8327, 0.5063], ["Si", 0.5011, 0.3355, 0.5045], ["Si", 0.6659, 0.6672, 0.5063], ["Si", 0.8335, 0.9992, 0.5049], ["Si", 0.6662, 0.1669, 0.5046], ["Si", 0.8326, 0.5013, 0.506], ["Si", 0.9993, 0.8332, 0.5063], ["Si", 0.001, 0.3359, 0.5048], ["C", 0.1667, 0.5, 0.4927], ["C", 0.3333, 0.8333, 0.4927], ["C", 0.1667, 1.0, 0.4927], ["C", 0.3333, 0.3333, 0.4927], ["C", 0.5, 0.6667, 0.4927], ["C", 0.5, 0.1667, 0.4927], ["C", 0.6667, 0.5, 0.4927], ["C", 0.8333, 0.8333, 0.4927], ["C", 0.6667, 1.0, 0.4927], ["C", 0.8333, 0.3333, 0.4927], ["C", 0.0, 0.6667, 0.4927], ["C", 0.0, 0.1667, 0.4927], ["Si", 0.1667, 0.5, 0.4543], ["Si", 0.3333, 0.8333, 0.4543], ["Si", 0.1667, 1.0, 0.4543], ["Si", 0.3333, 0.3333, 0.4543], ["Si", 0.5, 0.6667, 0.4543], ["Si", 0.5, 0.1667, 0.4543], ["Si", 0.6667, 0.5, 0.4543], ["Si", 0.8333, 0.8333, 0.4543], ["Si", 0.6667, 1.0, 0.4543], ["Si", 0.8333, 0.3333, 0.4543], ["Si", 0.0, 0.6667, 0.4543], ["Si", 0.0, 0.1667, 0.4543], ["C", 0.1667, 0.6667, 0.4415], ["C", 0.3333, 0.0, 0.4415], ["C", 0.1667, 0.1667, 0.4415], ["C", 0.3333, 0.5, 0.4415], ["C", 0.5, 0.8333, 0.4415], ["C", 0.5, 0.3333, 0.4415], ["C", 0.6667, 0.6667, 0.4415], ["C", 0.8333, 0.0, 0.4415], ["C", 0.6667, 0.1667, 0.4415], ["C", 0.8333, 0.5, 0.4415], ["C", 0.0, 0.8333, 0.4415], ["C", 0.0, 0.3333, 0.4415], ["Si", 0.1667, 0.6667, 0.4031], ["Si", 0.3333, 0.0, 0.4031], ["Si", 0.1667, 0.1667, 0.4031], ["Si", 0.3333, 0.5, 0.4031], ["Si", 0.5, 0.8333, 0.4031], ["Si", 0.5, 0.3333, 0.4031], ["Si", 0.6667, 0.6667, 0.4031], ["Si", 0.8333, 0.0, 0.4031], ["Si", 0.6667, 0.1667, 0.4031], ["Si", 0.8333, 0.5, 0.4031], ["Si", 0.0, 0.8333, 0.4031], ["Si", 0.0, 0.3333, 0.4031], ["C", 1.0, 0.5, 0.3905], ["C", 0.1667, 0.8333, 0.3905], ["C", 0.0, 0.0, 0.3905], ["C", 0.1667, 0.3333, 0.3905], ["C", 0.3333, 0.6667, 0.3905], ["C", 0.3333, 0.1667, 0.3905], ["C", 0.5, 0.5, 0.3905], ["C", 0.6667, 0.8333, 0.3905], ["C", 0.5, 1.0, 0.3905], ["C", 0.6667, 0.3333, 0.3905], ["C", 0.8333, 0.6667, 0.3905], ["C", 0.8333, 0.1667, 0.3905], ["Si", 1.0, 0.5, 0.352], ["Si", 0.1667, 0.8333, 0.352], ["Si", 0.0, 0.0, 0.352], ["Si", 0.1667, 0.3333, 0.352], ["Si", 0.3333, 0.6667, 0.352], ["Si", 0.3333, 0.1667, 0.352], ["Si", 0.5, 0.5, 0.352], ["Si", 0.6667, 0.8333, 0.352], ["Si", 0.5, 1.0, 0.352], ["Si", 0.6667, 0.3333, 0.352], ["Si", 0.8333, 0.6667, 0.352], ["Si", 0.8333, 0.1667, 0.352], ["C", 0.1667, 0.6667, 0.3392], ["C", 0.3333, 0.0, 0.3392], ["C", 0.1667, 0.1667, 0.3392], ["C", 0.3333, 0.5, 0.3392], ["C", 0.5, 0.8333, 0.3392], ["C", 0.5, 0.3333, 0.3392], ["C", 0.6667, 0.6667, 0.3392], ["C", 0.8333, 0.0, 0.3392], ["C", 0.6667, 0.1667, 0.3392], ["C", 0.8333, 0.5, 0.3392], ["C", 0.0, 0.8333, 0.3392], ["C", 0.0, 0.3333, 0.3392], ["H", 0.1667, 0.6667, 0.3175], ["H", 0.3333, 0.0, 0.3175], ["H", 0.1667, 0.1667, 0.3175], ["H", 0.3333, 0.5, 0.3175], ["H", 0.5, 0.8333, 0.3175], ["H", 0.5, 0.3333, 0.3175], ["H", 0.6667, 0.6667, 0.3175], ["H", 0.8333, 0.0, 0.3175], ["H", 0.6667, 0.1667, 0.3175], ["H", 0.8333, 0.5, 0.3175], ["H", 0.0, 0.8333, 0.3175], ["H", 0.0, 0.3333, 0.3175], ["Si", 0.0085, 0.503, 0.9975], ["Si", 0.1659, 0.8388, 0.9977], ["Si", 0.9987, 0.9982, 0.0088], ["Si", 0.1626, 0.3304, 0.9996], ["Si", 0.336, 0.6755, 0.9981], ["Si", 0.336, 0.1669, 0.0001], ["Si", 0.4949, 0.4984, 0.9977], ["Si", 0.6682, 0.836, 0.9996], ["Si", 0.5093, 0.0041, 0.9989], ["Si", 0.6611, 0.3329, 0.9986], ["Si", 0.8299, 0.6631, 0.9966], ["Si", 0.8382, 0.1713, 0.9998], ["C", 0.1682, 0.6729, 0.0118], ["C", 0.3377, 0.001, 0.0117], ["C", 0.1679, 0.1654, 0.0134], ["C", 0.3307, 0.5017, 0.0113], ["C", 0.5039, 0.837, 0.0127], ["C", 0.498, 0.3352, 0.0128], ["C", 0.6651, 0.666, 0.0111], ["C", 0.8336, 0.0021, 0.0137], ["C", 0.6703, 0.1707, 0.0123], ["C", 0.8343, 0.4995, 0.0105], ["C", 0.9965, 0.8297, 0.0125], ["C", 0.0012, 0.3351, 0.013], ["Si", 0.1672, 0.6678, 0.0501], ["Si", 0.3348, 0.9997, 0.0504], ["Si", 0.168, 0.1675, 0.0521], ["Si", 0.333, 0.501, 0.0501], ["Si", 0.5, 0.8334, 0.0508], ["Si", 0.5002, 0.3341, 0.0508], ["Si", 0.6657, 0.6656, 0.0501], ["Si", 0.8323, 0.0003, 0.0522], ["Si", 0.6673, 0.168, 0.0507], ["Si", 0.8334, 0.4996, 0.0497], ["Si", 0.9991, 0.8309, 0.0515], ["Si", 0.0002, 0.3347, 0.0509], ["C", 0.1667, 0.5, 0.0638], ["C", 0.3333, 0.8333, 0.0638], ["C", 0.1667, 1.0, 0.0638], ["C", 0.3333, 0.3333, 0.0638], ["C", 0.5, 0.6667, 0.0638], ["C", 0.5, 0.1667, 0.0638], ["C", 0.6667, 0.5, 0.0638], ["C", 0.8333, 0.8333, 0.0638], ["C", 0.6667, 1.0, 0.0638], ["C", 0.8333, 0.3333, 0.0638], ["C", 0.0, 0.6667, 0.0638], ["C", 0.0, 0.1667, 0.0638], ["Si", 0.1667, 0.5, 0.1023], ["Si", 0.3333, 0.8333, 0.1023], ["Si", 0.1667, 1.0, 0.1023], ["Si", 0.3333, 0.3333, 0.1023], ["Si", 0.5, 0.6667, 0.1023], ["Si", 0.5, 0.1667, 0.1023], ["Si", 0.6667, 0.5, 0.1023], ["Si", 0.8333, 0.8333, 0.1023], ["Si", 0.6667, 1.0, 0.1023], ["Si", 0.8333, 0.3333, 0.1023], ["Si", 0.0, 0.6667, 0.1023], ["Si", 0.0, 0.1667, 0.1023], ["C", 0.1667, 0.6667, 0.1151], ["C", 0.3333, 0.0, 0.1151], ["C", 0.1667, 0.1667, 0.1151], ["C", 0.3333, 0.5, 0.1151], ["C", 0.5, 0.8333, 0.1151], ["C", 0.5, 0.3333, 0.1151], ["C", 0.6667, 0.6667, 0.1151], ["C", 0.8333, 0.0, 0.1151], ["C", 0.6667, 0.1667, 0.1151], ["C", 0.8333, 0.5, 0.1151], ["C", 0.0, 0.8333, 0.1151], ["C", 0.0, 0.3333, 0.1151], ["Si", 0.1667, 0.6667, 0.1534], ["Si", 0.3333, 0.0, 0.1534], ["Si", 0.1667, 0.1667, 0.1534], ["Si", 0.3333, 0.5, 0.1534], ["Si", 0.5, 0.8333, 0.1534], ["Si", 0.5, 0.3333, 0.1534], ["Si", 0.6667, 0.6667, 0.1534], ["Si", 0.8333, 0.0, 0.1534], ["Si", 0.6667, 0.1667, 0.1534], ["Si", 0.8333, 0.5, 0.1534], ["Si", 0.0, 0.8333, 0.1534], ["Si", 0.0, 0.3333, 0.1534], ["C", 1.0, 0.5, 0.1661], ["C", 0.1667, 0.8333, 0.1661], ["C", 0.0, 0.0, 0.1661], ["C", 0.1667, 0.3333, 0.1661], ["C", 0.3333, 0.6667, 0.1661], ["C", 0.3333, 0.1667, 0.1661], ["C", 0.5, 0.5, 0.1661], ["C", 0.6667, 0.8333, 0.1661], ["C", 0.5, 1.0, 0.1661], ["C", 0.6667, 0.3333, 0.1661], ["C", 0.8333, 0.6667, 0.1661], ["C", 0.8333, 0.1667, 0.1661], ["Si", 1.0, 0.5, 0.2045], ["Si", 0.1667, 0.8333, 0.2045], ["Si", 0.0, 0.0, 0.2045], ["Si", 0.1667, 0.3333, 0.2045], ["Si", 0.3333, 0.6667, 0.2045], ["Si", 0.3333, 0.1667, 0.2045], ["Si", 0.5, 0.5, 0.2045], ["Si", 0.6667, 0.8333, 0.2045], ["Si", 0.5, 1.0, 0.2045], ["Si", 0.6667, 0.3333, 0.2045], ["Si", 0.8333, 0.6667, 0.2045], ["Si", 0.8333, 0.1667, 0.2045], ["C", 0.1667, 0.6667, 0.2173], ["C", 0.3333, 0.0, 0.2173], ["C", 0.1667, 0.1667, 0.2173], ["C", 0.3333, 0.5, 0.2173], ["C", 0.5, 0.8333, 0.2173], ["C", 0.5, 0.3333, 0.2173], ["C", 0.6667, 0.6667, 0.2173], ["C", 0.8333, 0.0, 0.2173], ["C", 0.6667, 0.1667, 0.2173], ["C", 0.8333, 0.5, 0.2173], ["C", 0.0, 0.8333, 0.2173], ["C", 0.0, 0.3333, 0.2173], ["H", 0.1667, 0.6667, 0.2391], ["H", 0.3333, 0.0, 0.2391], ["H", 0.1667, 0.1667, 0.2391], ["H", 0.3333, 0.5, 0.2391], ["H", 0.5, 0.8333, 0.2391], ["H", 0.5, 0.3333, 0.2391], ["H", 0.6667, 0.6667, 0.2391], ["H", 0.8333, 0.0, 0.2391], ["H", 0.6667, 0.1667, 0.2391], ["H", 0.8333, 0.5, 0.2391], ["H", 0.0, 0.8333, 0.2391], ["H", 0.0, 0.3333, 0.2391], ["Sr", 0.9758, 0.605, 0.7923], ["O", 0.2629, 0.3578, 0.8214], ["O", 0.3097, 0.3073, 0.9224], ["Sr", 0.1989, 0.0631, 0.6908], ["Sr", 0.7359, 0.465, 0.6222], ["Sr", 0.9624, 0.8691, 0.7421], ["Sr", 0.1329, 0.0854, 0.8008], ["O", 0.1625, 0.8598, 0.5919], ["O", 0.8379, 0.1537, 0.9672], ["O", 0.2305, 0.3071, 0.6902], ["O", 0.7455, 0.7995, 0.8673], ["O", 0.0543, 0.2468, 0.778], ["O", 0.6153, 0.4534, 0.9158], ["O", 0.84, 0.9726, 0.9171], ["O", 0.8477, 0.3578, 0.6533], ["O", 0.475, 0.4818, 0.763], ["Sr", 0.9768, 0.2648, 0.682], ["Nb", 0.1477, 0.4089, 0.8006], ["Sr", 0.6062, 0.1924, 0.6809], ["O", 0.3472, 0.6972, 0.9657], ["O", 0.2952, 0.5509, 0.884], ["Sr", 0.0373, 0.3997, 0.8703], ["O", 0.8298, 0.6632, 0.9639], ["Sr", 0.972, 0.6217, 0.6826], ["O", 0.5976, 0.7556, 0.8182], ["Nb", 0.8444, 0.3967, 0.7343], ["Sr", 0.9483, 0.8725, 0.6212], ["O", 0.4495, 0.5797, 0.7008], ["Sr", 0.3427, 0.8728, 0.6222], ["O", 0.9627, 0.4853, 0.5902], ["Sr", 0.293, 0.2659, 0.6124], ["O", 0.8716, 0.9033, 0.7893], ["O", 0.0603, 0.1763, 0.8833], ["O", 0.1928, 0.1048, 0.7411], ["Sr", 0.3728, 0.7844, 0.6892], ["O", 0.4325, 0.2788, 0.659], ["Sr", 0.5054, 0.7245, 0.7718], ["O", 0.7188, 0.8467, 0.7357], ["O", 0.4334, 0.9505, 0.8402], ["Sr", 0.6643, 0.6893, 0.9356], ["O", 0.181, 0.704, 0.6564], ["O", 0.5473, 0.8799, 0.9157], ["Nb", 0.8765, 0.0148, 0.878], ["O", 0.7372, 0.1837, 0.9198], ["Sr", 0.4355, 0.1404, 0.7454], ["Sr", 0.2452, 0.3694, 0.7382], ["Nb", 0.4147, 0.4437, 0.6714], ["O", 0.1463, 0.3001, 0.9676], ["O", 0.6184, 0.5859, 0.6578], ["Sr", 0.617, 0.2035, 0.8788], ["O", 0.8239, 0.67, 0.5915], ["O", 0.6314, 0.3221, 0.9657], ["O", 0.5245, 0.0094, 0.5903], ["O", 0.0218, 0.4732, 0.7144], ["Sr", 0.7429, 0.8558, 0.6831], ["O", 0.1563, 0.3469, 0.5896], ["O", 0.6849, 0.8609, 0.967], ["O", 0.9566, 0.9886, 0.8405], ["O", 0.1858, 0.8615, 0.7978], ["Sr", 0.4919, 0.7807, 0.867], ["O", 0.3302, 0.1695, 0.9671], ["Sr", 0.327, 0.3422, 0.8743], ["O", 0.5422, 0.3622, 0.8542], ["Sr", 0.5298, 0.68, 0.6198], ["Sr", 0.3347, 0.8856, 0.9364], ["O", 0.4379, 0.1415, 0.9164], ["O", 0.6333, 0.3034, 0.5887], ["O", 0.8859, 0.6, 0.7441], ["Sr", 0.8387, 0.4468, 0.9359], ["Nb", 0.7938, 0.8165, 0.8233], ["Sr", 0.1173, 0.498, 0.6238], ["O", 0.8022, 0.6454, 0.8208], ["O", 0.0318, 0.0455, 0.5894], ["Nb", 0.692, 0.0232, 0.9391], ["Nb", 0.3835, 0.9737, 0.8056], ["O", 0.486, 0.4889, 0.9644], ["Sr", 0.7451, 0.0795, 0.6209], ["O", 0.4018, 0.1543, 0.7983], ["O", 0.7938, 0.2011, 0.7187], ["Sr", 0.0951, 0.0965, 0.9422], ["Sr", 0.5227, 0.4205, 0.809], ["O", 0.4878, 0.4801, 0.5901], ["O", 0.3908, 0.0119, 0.7028], ["O", 0.1543, 0.861, 0.9657], ["Sr", 0.7469, 0.563, 0.8716], ["O", 0.7673, 0.0873, 0.8657], ["O", 0.8687, 0.4505, 0.8862], ["Sr", 0.7886, 0.0806, 0.7618], ["O", 0.536, 0.0125, 0.9655], ["O", 0.906, 0.0467, 0.6517], ["Nb", 0.4688, 0.3002, 0.9375], ["O", 0.3207, 0.4699, 0.6422], ["O", 0.2396, 0.5625, 0.7768], ["Sr", 0.6469, 0.5783, 0.7286], ["O", 0.0304, 0.5001, 0.9653], ["O", 0.8387, 0.3441, 0.77], ["O", 0.4983, 0.9624, 0.7773], ["O", 0.6589, 0.3595, 0.719], ["O", 0.0318, 0.4514, 0.8219], ["O", 0.5537, 0.9065, 0.6531], ["Sr", 0.251, 0.4944, 0.9377], ["O", 0.6992, 0.865, 0.5906], ["O", 0.96, 0.8363, 0.6926], ["O", 0.3313, 0.6765, 0.5921]]}, "structure_after_r2scan": {"lattice_angstrom": [[9.228, 5.328, 0.0], [-9.228, 5.328, 0.0], [0.0, 0.0, 49.24]], "sites_fractional": [["Si", 0.991, 0.4991, 0.5587], ["Si", 0.1636, 0.8367, 0.5596], ["Si", 0.0018, 0.0043, 0.5579], ["Si", 0.1682, 0.3373, 0.5576], ["Si", 0.332, 0.6672, 0.5593], ["Si", 0.3344, 0.1658, 0.5474], ["Si", 0.4968, 0.4996, 0.5569], ["Si", 0.6671, 0.8336, 0.5581], ["Si", 0.5076, 0.0005, 0.5587], ["Si", 0.6593, 0.3296, 0.5572], ["Si", 0.8287, 0.6649, 0.559], ["Si", 0.8342, 0.1689, 0.5486], ["C", 0.1634, 0.6676, 0.5463], ["C", 0.336, 0.9985, 0.5448], ["C", 0.1673, 0.1688, 0.5436], ["C", 0.3318, 0.5022, 0.5442], ["C", 0.4996, 0.8325, 0.5448], ["C", 0.4988, 0.3347, 0.5423], ["C", 0.6651, 0.6667, 0.5446], ["C", 0.8341, 0.001, 0.5438], ["C", 0.6664, 0.1674, 0.5433], ["C", 0.8273, 0.4985, 0.5446], ["C", 0.9977, 0.8345, 0.5453], ["C", 0.0014, 0.3366, 0.544], ["Si", 0.1654, 0.6669, 0.507], ["Si", 0.3335, 0.9979, 0.5052], ["Si", 0.1665, 0.1672, 0.5047], ["Si", 0.3334, 0.5014, 0.5061], ["Si", 0.4995, 0.8322, 0.5064], ["Si", 0.5008, 0.3351, 0.5043], ["Si", 0.6659, 0.6666, 0.5063], ["Si", 0.8328, 0.9986, 0.5049], ["Si", 0.6663, 0.1666, 0.5047], ["Si", 0.8325, 0.5004, 0.5063], ["Si", 0.9991, 0.8324, 0.5066], ["Si", 0.0012, 0.3354, 0.505], ["C", 0.1667, 0.5, 0.4927], ["C", 0.3333, 0.8333, 0.4927], ["C", 0.1667, 1.0, 0.4927], ["C", 0.3333, 0.3333, 0.4927], ["C", 0.5, 0.6667, 0.4927], ["C", 0.5, 0.1667, 0.4927], ["C", 0.6667, 0.5, 0.4927], ["C", 0.8333, 0.8333, 0.4927], ["C", 0.6667, 1.0, 0.4927], ["C", 0.8333, 0.3333, 0.4927], ["C", 0.0, 0.6667, 0.4927], ["C", 0.0, 0.1667, 0.4927], ["Si", 0.1667, 0.5, 0.4543], ["Si", 0.3333, 0.8333, 0.4543], ["Si", 0.1667, 1.0, 0.4543], ["Si", 0.3333, 0.3333, 0.4543], ["Si", 0.5, 0.6667, 0.4543], ["Si", 0.5, 0.1667, 0.4543], ["Si", 0.6667, 0.5, 0.4543], ["Si", 0.8333, 0.8333, 0.4543], ["Si", 0.6667, 1.0, 0.4543], ["Si", 0.8333, 0.3333, 0.4543], ["Si", 0.0, 0.6667, 0.4543], ["Si", 0.0, 0.1667, 0.4543], ["C", 0.1667, 0.6667, 0.4415], ["C", 0.3333, 0.0, 0.4415], ["C", 0.1667, 0.1667, 0.4415], ["C", 0.3333, 0.5, 0.4415], ["C", 0.5, 0.8333, 0.4415], ["C", 0.5, 0.3333, 0.4415], ["C", 0.6667, 0.6667, 0.4415], ["C", 0.8333, 0.0, 0.4415], ["C", 0.6667, 0.1667, 0.4415], ["C", 0.8333, 0.5, 0.4415], ["C", 0.0, 0.8333, 0.4415], ["C", 0.0, 0.3333, 0.4415], ["Si", 0.1667, 0.6667, 0.4031], ["Si", 0.3333, 0.0, 0.4031], ["Si", 0.1667, 0.1667, 0.4031], ["Si", 0.3333, 0.5, 0.4031], ["Si", 0.5, 0.8333, 0.4031], ["Si", 0.5, 0.3333, 0.4031], ["Si", 0.6667, 0.6667, 0.4031], ["Si", 0.8333, 0.0, 0.4031], ["Si", 0.6667, 0.1667, 0.4031], ["Si", 0.8333, 0.5, 0.4031], ["Si", 0.0, 0.8333, 0.4031], ["Si", 0.0, 0.3333, 0.4031], ["C", 1.0, 0.5, 0.3905], ["C", 0.1667, 0.8333, 0.3905], ["C", 0.0, 0.0, 0.3905], ["C", 0.1667, 0.3333, 0.3905], ["C", 0.3333, 0.6667, 0.3905], ["C", 0.3333, 0.1667, 0.3905], ["C", 0.5, 0.5, 0.3905], ["C", 0.6667, 0.8333, 0.3905], ["C", 0.5, 1.0, 0.3905], ["C", 0.6667, 0.3333, 0.3905], ["C", 0.8333, 0.6667, 0.3905], ["C", 0.8333, 0.1667, 0.3905], ["Si", 1.0, 0.5, 0.352], ["Si", 0.1667, 0.8333, 0.352], ["Si", 0.0, 0.0, 0.352], ["Si", 0.1667, 0.3333, 0.352], ["Si", 0.3333, 0.6667, 0.352], ["Si", 0.3333, 0.1667, 0.352], ["Si", 0.5, 0.5, 0.352], ["Si", 0.6667, 0.8333, 0.352], ["Si", 0.5, 1.0, 0.352], ["Si", 0.6667, 0.3333, 0.352], ["Si", 0.8333, 0.6667, 0.352], ["Si", 0.8333, 0.1667, 0.352], ["C", 0.1667, 0.6667, 0.3392], ["C", 0.3333, 0.0, 0.3392], ["C", 0.1667, 0.1667, 0.3392], ["C", 0.3333, 0.5, 0.3392], ["C", 0.5, 0.8333, 0.3392], ["C", 0.5, 0.3333, 0.3392], ["C", 0.6667, 0.6667, 0.3392], ["C", 0.8333, 0.0, 0.3392], ["C", 0.6667, 0.1667, 0.3392], ["C", 0.8333, 0.5, 0.3392], ["C", 0.0, 0.8333, 0.3392], ["C", 0.0, 0.3333, 0.3392], ["H", 0.1667, 0.6667, 0.3175], ["H", 0.3333, 0.0, 0.3175], ["H", 0.1667, 0.1667, 0.3175], ["H", 0.3333, 0.5, 0.3175], ["H", 0.5, 0.8333, 0.3175], ["H", 0.5, 0.3333, 0.3175], ["H", 0.6667, 0.6667, 0.3175], ["H", 0.8333, 0.0, 0.3175], ["H", 0.6667, 0.1667, 0.3175], ["H", 0.8333, 0.5, 0.3175], ["H", 0.0, 0.8333, 0.3175], ["H", 0.0, 0.3333, 0.3175], ["Si", 0.0096, 0.5012, 0.9982], ["Si", 0.1654, 0.8377, 0.9983], ["Si", 0.9987, 0.9966, 0.0089], ["Si", 0.1603, 0.3254, 0.9994], ["Si", 0.3349, 0.6715, 0.9984], ["Si", 0.3369, 0.1648, 0.0008], ["Si", 0.4955, 0.4959, 0.998], ["Si", 0.6677, 0.8331, 0.9996], ["Si", 0.5074, 0.0003, 0.999], ["Si", 0.6618, 0.3306, 0.9994], ["Si", 0.8317, 0.6611, 0.9975], ["Si", 0.8359, 0.1686, 0.0], ["C", 0.1686, 0.6717, 0.012], ["C", 0.3377, 0.9988, 0.012], ["C", 0.1683, 0.1632, 0.0136], ["C", 0.3297, 0.4981, 0.011], ["C", 0.5031, 0.8339, 0.0126], ["C", 0.4989, 0.3338, 0.0131], ["C", 0.6654, 0.6642, 0.0111], ["C", 0.8331, 0.0001, 0.0134], ["C", 0.6684, 0.1674, 0.0124], ["C", 0.8349, 0.4969, 0.0109], ["C", 0.9963, 0.8284, 0.0129], ["C", 0.0002, 0.3319, 0.0131], ["Si", 0.1674, 0.6678, 0.0502], ["Si", 0.335, 0.9992, 0.0505], ["Si", 0.1677, 0.1669, 0.0521], ["Si", 0.3324, 0.5001, 0.05], ["Si", 0.4999, 0.8329, 0.0507], ["Si", 0.5003, 0.3338, 0.0509], ["Si", 0.6655, 0.6653, 0.0501], ["Si", 0.8324, 0.9999, 0.0521], ["Si", 0.667, 0.1673, 0.0507], ["Si", 0.8334, 0.499, 0.0499], ["Si", 0.999, 0.831, 0.0517], ["Si", 0.9999, 0.3339, 0.0509], ["C", 0.1667, 0.5, 0.0638], ["C", 0.3333, 0.8333, 0.0638], ["C", 0.1667, 1.0, 0.0638], ["C", 0.3333, 0.3333, 0.0638], ["C", 0.5, 0.6667, 0.0638], ["C", 0.5, 0.1667, 0.0638], ["C", 0.6667, 0.5, 0.0638], ["C", 0.8333, 0.8333, 0.0638], ["C", 0.6667, 1.0, 0.0638], ["C", 0.8333, 0.3333, 0.0638], ["C", 0.0, 0.6667, 0.0638], ["C", 0.0, 0.1667, 0.0638], ["Si", 0.1667, 0.5, 0.1023], ["Si", 0.3333, 0.8333, 0.1023], ["Si", 0.1667, 1.0, 0.1023], ["Si", 0.3333, 0.3333, 0.1023], ["Si", 0.5, 0.6667, 0.1023], ["Si", 0.5, 0.1667, 0.1023], ["Si", 0.6667, 0.5, 0.1023], ["Si", 0.8333, 0.8333, 0.1023], ["Si", 0.6667, 1.0, 0.1023], ["Si", 0.8333, 0.3333, 0.1023], ["Si", 0.0, 0.6667, 0.1023], ["Si", 0.0, 0.1667, 0.1023], ["C", 0.1667, 0.6667, 0.1151], ["C", 0.3333, 0.0, 0.1151], ["C", 0.1667, 0.1667, 0.1151], ["C", 0.3333, 0.5, 0.1151], ["C", 0.5, 0.8333, 0.1151], ["C", 0.5, 0.3333, 0.1151], ["C", 0.6667, 0.6667, 0.1151], ["C", 0.8333, 0.0, 0.1151], ["C", 0.6667, 0.1667, 0.1151], ["C", 0.8333, 0.5, 0.1151], ["C", 0.0, 0.8333, 0.1151], ["C", 0.0, 0.3333, 0.1151], ["Si", 0.1667, 0.6667, 0.1534], ["Si", 0.3333, 0.0, 0.1534], ["Si", 0.1667, 0.1667, 0.1534], ["Si", 0.3333, 0.5, 0.1534], ["Si", 0.5, 0.8333, 0.1534], ["Si", 0.5, 0.3333, 0.1534], ["Si", 0.6667, 0.6667, 0.1534], ["Si", 0.8333, 0.0, 0.1534], ["Si", 0.6667, 0.1667, 0.1534], ["Si", 0.8333, 0.5, 0.1534], ["Si", 0.0, 0.8333, 0.1534], ["Si", 0.0, 0.3333, 0.1534], ["C", 1.0, 0.5, 0.1661], ["C", 0.1667, 0.8333, 0.1661], ["C", 0.0, 0.0, 0.1661], ["C", 0.1667, 0.3333, 0.1661], ["C", 0.3333, 0.6667, 0.1661], ["C", 0.3333, 0.1667, 0.1661], ["C", 0.5, 0.5, 0.1661], ["C", 0.6667, 0.8333, 0.1661], ["C", 0.5, 1.0, 0.1661], ["C", 0.6667, 0.3333, 0.1661], ["C", 0.8333, 0.6667, 0.1661], ["C", 0.8333, 0.1667, 0.1661], ["Si", 1.0, 0.5, 0.2045], ["Si", 0.1667, 0.8333, 0.2045], ["Si", 0.0, 0.0, 0.2045], ["Si", 0.1667, 0.3333, 0.2045], ["Si", 0.3333, 0.6667, 0.2045], ["Si", 0.3333, 0.1667, 0.2045], ["Si", 0.5, 0.5, 0.2045], ["Si", 0.6667, 0.8333, 0.2045], ["Si", 0.5, 1.0, 0.2045], ["Si", 0.6667, 0.3333, 0.2045], ["Si", 0.8333, 0.6667, 0.2045], ["Si", 0.8333, 0.1667, 0.2045], ["C", 0.1667, 0.6667, 0.2173], ["C", 0.3333, 0.0, 0.2173], ["C", 0.1667, 0.1667, 0.2173], ["C", 0.3333, 0.5, 0.2173], ["C", 0.5, 0.8333, 0.2173], ["C", 0.5, 0.3333, 0.2173], ["C", 0.6667, 0.6667, 0.2173], ["C", 0.8333, 0.0, 0.2173], ["C", 0.6667, 0.1667, 0.2173], ["C", 0.8333, 0.5, 0.2173], ["C", 0.0, 0.8333, 0.2173], ["C", 0.0, 0.3333, 0.2173], ["H", 0.1667, 0.6667, 0.2391], ["H", 0.3333, 0.0, 0.2391], ["H", 0.1667, 0.1667, 0.2391], ["H", 0.3333, 0.5, 0.2391], ["H", 0.5, 0.8333, 0.2391], ["H", 0.5, 0.3333, 0.2391], ["H", 0.6667, 0.6667, 0.2391], ["H", 0.8333, 0.0, 0.2391], ["H", 0.6667, 0.1667, 0.2391], ["H", 0.8333, 0.5, 0.2391], ["H", 0.0, 0.8333, 0.2391], ["H", 0.0, 0.3333, 0.2391], ["Sr", 0.9834, 0.5528, 0.7946], ["O", 0.2751, 0.3048, 0.8227], ["O", 0.3175, 0.2992, 0.9239], ["Sr", 0.2119, 0.0171, 0.6919], ["Sr", 0.7586, 0.4482, 0.6217], ["Sr", 0.977, 0.8206, 0.744], ["Sr", 0.1431, 0.0332, 0.8035], ["O", 0.1728, 0.8622, 0.5923], ["O", 0.8279, 0.1508, 0.9671], ["O", 0.2428, 0.2618, 0.6912], ["O", 0.7492, 0.7654, 0.8686], ["O", 0.0651, 0.1916, 0.7801], ["O", 0.6235, 0.4424, 0.9167], ["O", 0.8322, 0.9498, 0.9173], ["O", 0.8652, 0.3239, 0.6524], ["O", 0.4932, 0.4286, 0.764], ["Sr", 0.9966, 0.2283, 0.6815], ["Nb", 0.1588, 0.3551, 0.8022], ["Sr", 0.6205, 0.1467, 0.6802], ["O", 0.3469, 0.6906, 0.9658], ["O", 0.3032, 0.5101, 0.884], ["Sr", 0.0399, 0.3639, 0.8733], ["O", 0.8361, 0.6601, 0.9649], ["Sr", 0.9804, 0.5793, 0.6828], ["O", 0.606, 0.7086, 0.8191], ["Nb", 0.8597, 0.3491, 0.7346], ["Sr", 0.9718, 0.8582, 0.6207], ["O", 0.4611, 0.5301, 0.7028], ["Sr", 0.3528, 0.8592, 0.6221], ["O", 0.9671, 0.4775, 0.591], ["Sr", 0.3225, 0.2573, 0.6101], ["O", 0.8823, 0.8561, 0.7909], ["O", 0.0766, 0.1228, 0.8867], ["O", 0.2092, 0.0567, 0.7416], ["Sr", 0.3825, 0.7461, 0.6883], ["O", 0.4445, 0.2429, 0.6591], ["Sr", 0.5207, 0.6742, 0.772], ["O", 0.7324, 0.7965, 0.7369], ["O", 0.449, 0.9114, 0.8413], ["Sr", 0.6755, 0.679, 0.9364], ["O", 0.1908, 0.6811, 0.6563], ["O", 0.5412, 0.8835, 0.9136], ["Nb", 0.8866, 0.9821, 0.8789], ["O", 0.7476, 0.1731, 0.9183], ["Sr", 0.4531, 0.096, 0.7463], ["Sr", 0.261, 0.3169, 0.7399], ["Nb", 0.4235, 0.4043, 0.6719], ["O", 0.1403, 0.2874, 0.9676], ["O", 0.6252, 0.5515, 0.6581], ["Sr", 0.5903, 0.1253, 0.8789], ["O", 0.8247, 0.6602, 0.592], ["O", 0.6337, 0.3166, 0.9663], ["O", 0.5298, 0.0088, 0.5908], ["O", 0.0342, 0.4327, 0.7138], ["Sr", 0.757, 0.814, 0.685], ["O", 0.1652, 0.3315, 0.59], ["O", 0.6842, 0.8558, 0.9666], ["O", 0.9665, 0.9423, 0.842], ["O", 0.1982, 0.8076, 0.7998], ["Sr", 0.4924, 0.7336, 0.8682], ["O", 0.335, 0.1666, 0.9678], ["Sr", 0.3392, 0.3021, 0.8761], ["O", 0.556, 0.3104, 0.856], ["Sr", 0.5383, 0.6614, 0.6212], ["Sr", 0.3228, 0.8638, 0.9369], ["O", 0.4362, 0.1284, 0.9166], ["O", 0.6194, 0.3005, 0.5887], ["O", 0.8979, 0.55, 0.7457], ["Sr", 0.8469, 0.4315, 0.937], ["Nb", 0.8021, 0.7713, 0.8251], ["Sr", 0.1278, 0.4773, 0.6231], ["O", 0.8133, 0.6017, 0.8232], ["O", 0.0125, 0.0313, 0.59], ["Nb", 0.687, 0.013, 0.9395], ["Nb", 0.3965, 0.9239, 0.8063], ["O", 0.489, 0.485, 0.9647], ["Sr", 0.7661, 0.0527, 0.6211], ["O", 0.414, 0.1034, 0.7992], ["O", 0.8139, 0.1555, 0.7191], ["Sr", 0.1032, 0.0833, 0.942], ["Sr", 0.5347, 0.3691, 0.8109], ["O", 0.4886, 0.478, 0.5893], ["O", 0.4068, 0.9704, 0.7037], ["O", 0.1543, 0.8636, 0.9663], ["Sr", 0.7592, 0.5235, 0.8737], ["O", 0.8052, 0.0819, 0.8656], ["O", 0.935, 0.4847, 0.8909], ["Sr", 0.8034, 0.0316, 0.763], ["O", 0.5308, 0.0036, 0.9652], ["O", 0.9119, 0.0053, 0.6534], ["Nb", 0.4751, 0.2891, 0.9383], ["O", 0.3261, 0.439, 0.644], ["O", 0.2564, 0.5061, 0.7783], ["Sr", 0.662, 0.5294, 0.7293], ["O", 0.0368, 0.4994, 0.9662], ["O", 0.8551, 0.2945, 0.7703], ["O", 0.512, 0.9113, 0.7784], ["O", 0.6746, 0.311, 0.7194], ["O", 0.0446, 0.4011, 0.8233], ["O", 0.5621, 0.8815, 0.6533], ["Sr", 0.2594, 0.4841, 0.9384], ["O", 0.6878, 0.8476, 0.5905], ["O", 0.9696, 0.7915, 0.6949], ["O", 0.3341, 0.6664, 0.5925]]}, "definitions": "The barrier for holes is the channel's valence edge less the insulator's, and that for electrons is the insulator's conduction edge less the channel's. By our own rule, the glass's valence edge passes over one filled level for every 20 anions, which in oxides usually puts it 0.2 to 0.7 eV under the highest, and with nitrogen can put it further. Its conduction edge passes over up to as many empty levels that are spread over fewer than ten atoms.", "run_times": ["r²SCAN and HSE06 on the channel's crystal (8 atoms): 8 s on 16 vCPUs (Intel Xeon).", "melt, quench and vibrations of the glass with PET-MAD, 6 runs (92 atoms): 644 to 1,434 s each on 4 vCPUs (AMD EPYC, Intel Xeon).", "r²SCAN relaxation of the glass in the DFT code, 6 runs (92 atoms): 172 to 766 s each on 16 vCPUs (AMD EPYC, Intel Xeon).", "levels of the glass in the DFT code, once with HSE06 and twice with dielectric-dependent PBE0, 6 runs (92 atoms): 350 to 508 s each on 16 vCPUs (AMD EPYC, Intel Xeon).", "melt and quench of the insulator on the channel with PET-MAD, 10 runs (272 atoms): 1,213 to 1,842 s each on 16 vCPUs (AMD EPYC).", "r²SCAN relaxation of the stack in the DFT code, 10 runs (368 atoms): 256 to 598 s each on 16 vCPUs (AMD EPYC, Intel Xeon)."]}